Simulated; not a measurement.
{"formula": "CuIn3Se5", "space_group": "P1", "property": "dielectric response", "method": {"name": "r²SCAN perturbation theory for the field, and r²SCAN+rVV10 finite displacements for the vibrations, at 0 K", "program": "dft", "known_error": "In our tests against measurements, in r²SCAN, electronic permittivities over 5, in transition metals' compounds, were typically 16% too high (12 crystals), and static ones under 20 in those compounds were 13% off (10, mostly measured at room temperature)."}, "notes": ["In our tests on crystals that have gaps under 1.5 eV and no Pb or Bi, the electronic permittivity was up to 40% off.", "Our six compounds of Cu had electronic permittivities 15 to 38% too high.", "The indices and the reflectance, at normal incidence, hold well below the gap and above the vibrations, and the polarisability is by Clausius and Mossotti's relation. A single permittivity is a mean over directions, and the single index and the reflectance follow from the mean electronic permittivity. The principal indices are listed lowest first, and the birefringence is their spread.", "Tensors have x along a and y in the plane of a and b, and a Born tensor is that of the atom at its site's listed position, with a row for each direction of the field. An element's sites are numbered in the structure's order.", "The listed frequencies are harmonic, at Γ and transverse, with each degenerate set given once. Stability away from Γ wasn't calculated.", "The static permittivity is for a cell that keeps its shape, so it leaves out any part from a piezoelectric strain.", "The remaining notes are on the crystal's structure and ground state.", "r²SCAN+rVV10 puts Cu's and Ag's filled d levels too high, so such a compound's gap is typically 0.6 to 1.1 eV too narrow, and can close."], "caution": "Some of these results are doubtful; see the notes after them.", "values": {"static_permittivity": 11.8, "electronic_permittivity": 8.56, "ionic_permittivity": 3.29, "refractive_index": 2.92, "principal_refractive_indices": [2.894, 2.937, 2.943], "birefringence": 0.049, "reflectance_below_the_gap": 0.241, "electronic_polarisability_Å3_per_formula_unit": 41.0, "static_permittivity_tensor": [[11.8, 0.1, 0], [0.1, 11.3, -0.1], [0, -0.1, 12.4]], "electronic_permittivity_tensor": [[8.62, 0.07, 0.05], [0.07, 8.54, -0.12], [0.05, -0.12, 8.5]], "born_charges_e": [{"site": "Cu", "mean": 0.9, "tensor": [[0.91, 0.09, -0.12], [-0.12, 0.9, -0.03], [0.1, 0.07, 0.9]]}, {"site": "In1", "mean": 2.81, "tensor": [[2.78, 0.58, -0.28], [-0.46, 2.96, -0.07], [0.23, -0.09, 2.7]]}, {"site": "In2", "mean": 2.84, "tensor": [[2.87, 0.28, 0.27], [-0.24, 2.67, 0.12], [-0.21, 0.29, 2.99]]}, {"site": "In3", "mean": 2.82, "tensor": [[2.74, -0.56, -0.28], [0.53, 2.74, 0.1], [0.24, 0.08, 2.99]]}, {"site": "Se1", "mean": -1.72, "tensor": [[-1.83, 0.11, 0.67], [0.39, -1.74, -0.19], [0.46, -0.41, -1.6]]}, {"site": "Se2", "mean": -2.11, "tensor": [[-2.12, 0.73, 0.47], [0.77, -1.76, 0.41], [0.29, 0.28, -2.46]]}, {"site": "Se3", "mean": -2.08, "tensor": [[-2.06, -0.73, -0.23], [-0.65, -1.79, 0.32], [-0.16, 0.25, -2.39]]}, {"site": "Se4", "mean": -1.78, "tensor": [[-1.86, -0.5, -0.55], [-0.37, -1.63, -0.32], [-0.67, -0.2, -1.84]]}, {"site": "Se5", "mean": -1.69, "tensor": [[-1.43, 0.01, 0.05], [0.15, -2.34, -0.33], [-0.28, -0.27, -1.29]]}], "infrared_active_frequencies_cm-1": [58, 63, 64, 69, 71, 77, 82, 85, 104, 142, 158, 165, 172, 177, 179, 182, 189, 194, 203, 206, 210, 221, 225, 231], "permittivity_that_each_adds": [0.07, 0.12, 0.05, 0.08, 0.13, 0.12, 0.06, 0.08, 0.0, 0.08, 0.07, 0.11, 0.18, 0.1, 0.48, 0.24, 0.09, 0.22, 0.27, 0.26, 0.17, 0.16, 0.05, 0.1], "other_optical_frequencies_cm-1": [], "highest_polar_longitudinal_frequency_cm-1": 241}, "structure": {"cell": {"a": 5.736, "b": 7.06, "c": 7.08, "alpha": 80.2, "beta": 66.19, "gamma": 66.24}, "sites": [["Cu", "1a", 0, 0, 0], ["In", "1a", 0.4312, 0.3665, 0.8015], ["In", "1a", 0.6547, 0.5809, 0.1975], ["In", "1a", 0.8395, 0.8003, 0.5813], ["Se", "1a", 0.0921, 0.2536, 0.1195], ["Se", "1a", 0.2747, 0.4571, 0.484], ["Se", "1a", 0.4509, 0.7052, 0.9007], ["Se", "1a", 0.6509, 0.9188, 0.2889], ["Se", "1a", 0.9229, 0.0933, 0.683]], "relaxed_in": "r²SCAN+rVV10", "starting_structure": "a calculated one from the Materials Project"}, "ground_state": {"method": "r²SCAN+rVV10", "program": "dft", "energy_above_hull_meV_per_atom": 4, "magnetic_order": "none"}, "notes_on_the_results": {"notes": ["The least direct gap is only 0.55 eV in r²SCAN+rVV10, whose gaps are usually too narrow, so the electronic permittivity and the figures that grow with it may be too large. In our tests r²SCAN's ε∞ was 7% above measurement in GaAs, but 29% in Cu₂O, whose band edge has d states.", "Of the 3.29 that the ions add to the mean permittivity, 0.48 comes from the vibration at 179 cm⁻¹ (kinetic energy 66% Se, 18% In and 15% Cu) and 0.27 from that at 203 cm⁻¹ (63% Se and 36% In). The lowest vibration that adds 0.1 or more is at 63 cm⁻¹ (39% Se, 31% In and 30% Cu), and adds 0.12. The polar vibrations' mean frequency, weighted by what each adds and taken over inverse squares, is 127 cm⁻¹. That leaves out those under 63 cm⁻¹, which together add only 0.07.", "The lowest optical vibration's kinetic energy is 50% In, 39% Se and 11% Cu, and the highest one's 61% Se and 38% In."]}, "run_times": {"this_property": ["r²SCAN+rVV10 finite-difference Γ-point phonons with their ground state (9 atoms, 210 k-points): 21 s on one H100 GPU.", "r²SCAN DFPT permittivity and Born charges with their ground state (9 atoms, 210 k-points, further k-points of its own for the field's response): 11 s on one H100 GPU.", "Together these used 32 s of an H100."]}}